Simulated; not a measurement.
{"formula": "Ba3SrMo2O9", "space_group": "P-3m1", "property": "band gap", "method": {"name": "HSE06, without phonons or spin–orbit coupling", "program": "dft", "known_error": "In our one test on a magnet of a 4d or 5d metal HSE06's gap was about 2 eV wider than the measured one, and in 44 magnetic insulators of 3d metals it missed by 0.7 eV on average."}, "notes": ["Those differ slightly, which adds to the error of any difference between the runs, and can by itself fail a check.", "Whether the gap is direct is judged in the zone of the magnetic cell, which is twice as large as the crystal's primitive cell and folds its bands.", "An atomic sphere holds only a third to three quarters of a 4d or 5d ion's spin.", "The remaining notes are on the crystal's structure and ground state.", "The gap in r²SCAN+U may be too narrow, but a U on Mo or W can also open a gap in a crystal that is really a metal.", "r²SCAN+U can choose the wrong magnetic order, or give one to a crystal that really has none.", "A U can give moments to a compound with one d electron that really has none, as it does the metal SrVO₃, and VO₂, whose ions really pair."], "caution": "Some of these results are doubtful; see the notes after them.", "structure": {"cell": {"a": 5.96, "c": 7.452}, "sites": [["Ba", "1a", 0, 0, 0], ["Ba", "2d", "1/3", "2/3", 0.3006], ["Sr", "1b", 0, 0, 0.5], ["Mo", "2d", "1/3", "2/3", 0.8373], ["O", "3e", 0.5, 0, 0], ["O", "6i", 0.1787, 0.8213, 0.7034]], "relaxed_in": "r²SCAN+U (U = 2.7 eV on Mo)", "starting_structure": "a calculated one from the Alexandria database"}, "values": {"band_gap_eV": 1.03, "gap_type": "indirect", "least_direct_gap_eV": 1.31, "sizes_of_the_largest_moments_within_atomic_spheres_μB": {"Mo": 0.45}}, "ground_state": {"method": "r²SCAN+U", "program": "dft", "energy_above_hull_meV_per_atom": 35, "band_gap_eV": 0.82, "magnetic_order": "antiferromagnetic"}, "notes_on_the_results": {"notes": ["HSE06 can hold up moments and open a false gap in a compound of a 4d or 5d metal that is really a metal, as many ruthenates and molybdates are.", "The remaining notes are on the crystal's structure and ground state.", "Started from a learned potential's guess instead, DFT relaxes the crystal into another form, with space group C2 and 15.29 Å³ per atom, which is 13 meV per atom lower, and which the energy above the hull doesn't count."]}, "run_times": {"this_property": ["HSE06 single point with band energies (30 atoms, 36 k-points, bands at 4 k-points, spin-polarised): 99 s on 32 vCPUs (AMD EPYC).", "PBEsol+U single point, 2 runs (30 atoms, 9 k-points, spin-polarised): 12 to 14 s each on 4 vCPUs (AMD EPYC).", "PBEsol+U search for the lowest filling of the orbitals (30 atoms, 9 k-points, spin-polarised, light settings): 99 s on 4 vCPUs (AMD EPYC).", "HSE06 single point with band energies (30 atoms, 36 k-points, bands at 4 k-points, spin-polarised): 5.3 min on 32 vCPUs (AMD EPYC).", "Together these used 3.8 vCPU-hours."]}}